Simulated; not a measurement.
{"formula": "ZrCoBi", "space_group": "F-43m", "property": "band gap", "method": {"name": "HSE06, without phonons or spin–orbit coupling, but for the values that name the coupling", "program": "dft", "known_error": "In our tests on eight compounds of Cr, Fe, Co or Ni without moments, HSE06's gap was always wider than the measured one, by 0.5 to 2.3 eV, about as much as it lay above plain r²SCAN's."}, "notes": ["HSE06's band edges were sought on its k-mesh, at points where the ground state's bands lie at or near their edges, and where its own levels pointed to a narrower gap. So a place that symmetry doesn't fix is usually taken from those bands, and is only rough.", "The change that spin–orbit coupling makes to the gap is from HSE06 made self-consistent with it.", "Coordinates of k are in the reciprocal axes of the conventional cell."], "values": {"band_gap_eV": 1.31, "gap_type": "indirect", "valence_top_at": "Γ", "conduction_bottom_at": "X", "least_direct_gap_eV": 2.27, "least_direct_gap_at": "near k = (0.31, 0, 0)", "band_gap_with_spin_orbit_eV": 1.25, "least_direct_gap_with_spin_orbit_eV": 2.13}, "structure": {"cell": {"a": 6.184}, "sites": [["Zr", "4a", 0, 0, 0], ["Co", "4c", 0.25, 0.25, 0.25], ["Bi", "4b", 0.5, 0.5, 0.5]], "relaxed_in": "r²SCAN", "starting_structure": "a calculated one from the Materials Project"}, "ground_state": {"method": "r²SCAN", "program": "dft", "energy_above_hull_meV_per_atom": 0, "band_gap_eV": 1.14, "band_gap_with_spin_orbit_eV": 1.11, "magnetic_order": "none"}, "run_times": {"this_property": ["HSE06 single point with band energies, 2 runs (3 atoms): 6 s (4×4×4 k-mesh, bands at 1 k-point) and 19 s (6×6×6 k-mesh, bands at 2 k-points) on 16 vCPUs (AMD EPYC).", "HSE06+SOC single point with band energies (3 atoms, 4×4×4 k-mesh, bands at 1 k-point): 27 s on 16 vCPUs (Intel Xeon).", "Together these used 14 vCPU-minutes."]}}